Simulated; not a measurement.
{"formula": "Na2Cd2Se2S", "space_group": "C2/m", "property": "Bader charges", "method": {"name": "r²SCAN+rVV10, with Bader's analysis of the density", "program": "our DFT code", "known_error": "In our tests on over 100 crystals, our DFT code's and VASP's mean charges of an element differed by 0.01 e in the median, and by about 0.3 e at most, in perchlorates, where our DFT code's match a calculation with all the electrons."}, "notes": ["A Bader charge is not an oxidation state: in a salt it's usually smaller, and in an alloy it also counts how the atoms share the space.", "Our own script averages the atoms' charges, and gives any maximum of the density on a bond between two like atoms of a non-metal or metalloid to those atoms.", "The remaining notes are on the crystal's structure and ground state.", "The gap in r²SCAN+rVV10 is typically 20 to 30% too narrow, by our tests."], "values": {"mean_charges_e": {"Na": 0.86, "Cd": 0.8, "Se": -1.03, "S": -1.26}, "mean_basin_volumes_Å3": {"Na": 10.4, "Cd": 21.2, "Se": 40.2, "S": 35.8}}, "structure": {"cell": {"a": 13.707, "b": 4.171, "c": 7.098, "beta": 115.62}, "sites": [["Na", "4i", 0.4071, 0, 0.1375], ["Cd", "4i", 0.1813, 0, 0.3039], ["Se", "4i", 0.1947, 0, 0.6941], ["S", "2a", 0, 0, 0]], "relaxed_in": "r²SCAN+rVV10", "starting_structure": "a calculated one from the Alexandria database"}, "ground_state": {"method": "r²SCAN+rVV10", "program": "our DFT code", "energy_above_hull_meV_per_atom": 51, "magnetic_order": "none"}, "run_times": {"this_property": ["Our DFT code, r²SCAN+rVV10 single point with Bader charges (7 atoms, 225 k-points): 58 s on 4 vCPUs (Intel Xeon)."]}}